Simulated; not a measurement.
{"formula": "Li3PaPu2S6", "space_group": "C2/m", "property": "plasma frequency and Fermi velocity", "method": {"name": "r²SCAN", "program": "The DFT code and BoltzTraP2 26.3.1", "known_error": "In our tests on 28 metals, its plasma frequencies missed the measured ones by 13% in the median and were mostly too high, most of all in the magnets Fe and FeSn, at 1.7 and 2.6 times the measured."}, "notes": ["BoltzTraP2 interpolated the bands from 654 irreducible k-points. The sums over the Fermi surface are at 300 K, without spin–orbit coupling. The plasma frequency is Drude's, unscreened. All electrons are taken to have one mean free path λ, which isn't calculated. Correlations that make electrons heavier are left out.", "In reality an actinide's 5f bands are much changed by spin–orbit coupling and by correlation, which are left out, so these figures are only a rough guide wherever those bands reach the Fermi level.", "These are the figures of the magnetic order that is given, and can change much with that order.", "The remaining notes are on the crystal's structure and ground state.", "Few compounds of Pa have been made, so a missing competing phase is likelier than usual.", "A partly filled 5f shell has several states in r²SCAN, and a calculation can end in one that is up to 0.1 eV per atom above the lowest, with another gap and another ranking of the magnetic orders.", "The ground state's moments on protactinium and plutonium are the spins alone, without the orbital moments that spin–orbit coupling brings. The real moments on protactinium and plutonium, and their order, may be quite different, or they may vanish.", "r²SCAN puts the filled 5f levels of protactinium and plutonium too high and the empty ones too low, which can close a gap, and then makes its magnetic order unreliable.", "r²SCAN can give a metal moments that are too large, or that the real one lacks, and can choose the wrong order."], "caution": "The crystal's structure or ground state is in some doubt; see the notes after the results.", "structure": {"cell": {"a": 6.918, "b": 12.082, "c": 6.594, "beta": 110.43}, "sites": [["Li", "2a", 0, 0, 0], ["Li", "4g", 0, 0.3379, 0], ["Pa", "2d", 0, 0.5, 0.5], ["Pu", "4h", 0, 0.1672, 0.5], ["S", "4i", 0.2566, 0, 0.7509], ["S", "8j", 0.2454, 0.3384, 0.7552]], "relaxed_in": "r²SCAN", "starting_structure": "a calculated one from the Alexandria database"}, "values": {"plasma_frequency_eV": 0.68, "rms_fermi_velocity_1e5_m_per_s": 0.86, "resistivity_times_mean_free_path_1e-16_ohm_m2": 102, "lowest_plasma_frequency_eV": 0.46, "highest_plasma_frequency_eV": 0.79, "resistivity_times_mean_free_path_along_best_axis_1e-16_ohm_m2": 73.3, "resistivity_times_mean_free_path_along_worst_axis_1e-16_ohm_m2": 241, "spin_polarisation_of_current_percent": 100}, "ground_state": {"method": "r²SCAN", "program": "dft", "energy_above_hull_meV_per_atom": 31, "magnetic_order": "ferromagnetic", "kind_of_order_is_decided_in_this_method": false}, "notes_on_the_results": {"notes": ["The plasma frequency is 0.79 eV along a, 0.74 along b and 0.46 normal to the ab plane, with a root mean square of 0.68.", "The resistivity times λ is 73.3 × 10⁻¹⁶ Ω m² at 2° from a, 86.3 along b and 241 at 2° from the normal to the ab plane, with a harmonic mean of 102.", "The mean plasma frequency is 0.68 eV for the majority spin and 0.00 eV for the minority spin, which add in squares. In these sums the two spins have 0.52 and 0.00 states per eV and atom. With one relaxation time, the current's spin polarisation is 100%, in favour of the majority spin.", "The remaining notes are on the crystal's structure and ground state.", "The magnetic order is undecided, since the lowest states are too close to rank with confidence."]}, "run_times": {"this_property": ["r²SCAN single point with band energies, 6 runs (12 atoms, 392 k-points, spin-polarised): from 6.2 min (bands at 94 k-points) to 11 min (bands at 320 k-points) on 16 vCPUs (Intel Xeon), summing to 50 min.", "BoltzTraP2, band interpolation and Boltzmann transport, 3 runs (12 atoms, 10 bands): from 4 s (94 irreducible k-points) to 7 s (654 irreducible k-points) on 4 vCPUs (AMD EPYC), summing to 15 s.", "Together these used 13 vCPU-hours."]}}